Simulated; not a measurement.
{"formula": "Sr4Pd5P5", "space_group": "Cmcm", "property": "Bader charges", "method": {"name": "r²SCAN, with Bader's analysis of the density", "program": "our DFT code", "known_error": "In our tests on over 100 crystals, our DFT code's and VASP's mean charges of an element differed by 0.01 e in the median, and by about 0.3 e at most, in perchlorates, where our DFT code's match a calculation with all the electrons."}, "notes": ["Sites are numbered by element in the order of the structure's list, and are given only where an element's atoms differ by 0.05 e or more.", "A Bader charge is not an oxidation state: in a salt it's usually smaller, and in an alloy it also counts how the atoms share the space.", "Our own script averages the atoms' charges, and gives any maximum of the density on a bond between two like atoms of a non-metal or metalloid to those atoms.", "Electrons between the atoms, as in an electride, count as an atom's unless the density has a maximum there."], "values": {"mean_charges_e": {"Sr": 1.43, "Pd": -0.42, "P": -0.72}, "charges_of_unlike_sites_e": {"Pd1": -0.21, "Pd2": -0.57, "Pd3": -0.21, "Pd4": -0.57, "Pd5": -0.56, "P1": -0.53, "P2": -0.77, "P3": -0.75, "P4": -0.96, "P5": -0.58}, "mean_basin_volumes_Å3": {"Sr": 17.8, "Pd": 21.2, "P": 21.4}}, "structure": {"cell": {"a": 4.175, "b": 31.469, "c": 8.645}, "sites": [["Sr", "8f", 0, 0.1936, 0.0043], ["Sr", "8f", 0, 0.4208, -0.0006], ["Pd", "4a", 0, 0, 0], ["Pd", "4c", 0, 0.1183, 0.25], ["Pd", "4c", 0, 0.5, 0.25], ["Pd", "4c", 0, 0.7337, 0.25], ["Pd", "4c", 0, 0.8801, 0.25], ["P", "4c", 0, 0.0424, 0.25], ["P", "4c", 0, 0.2711, 0.25], ["P", "4c", 0, 0.3431, 0.25], ["P", "4c", 0, 0.6562, 0.25], ["P", "4c", 0, 0.9565, 0.25]], "relaxed_in": "r²SCAN", "starting_structure": "a measured one from the Crystallography Open Database"}, "ground_state": {"method": "r²SCAN", "program": "our DFT code", "energy_above_hull_meV_per_atom": 0, "magnetic_order": "none"}, "run_times": {"this_property": ["Our DFT code, r²SCAN single point with Bader charges (28 atoms, 240 k-points): 49 s on 16 vCPUs (AMD EPYC)."]}}